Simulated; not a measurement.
{"subject": "Segregation of Si in place of Al to the coincidence interface of NiAl(110) with bcc Ta(110)", "series": ["Guests in place of Al at the coincidence interface of NiAl(110) with bcc Ta(110), in which the guest changes", "Si in place of Al at the interfaces of NiAl (CsCl type), in which the other material or the faces that meet changes"], "method": "Plane-wave PAW r²SCAN, at a cutoff of 480 eV, with no spin–orbit coupling, zero-point energy or entropy. The periodic cell has 132 sites and one guest for every 0.70 nm² of the interface, 8.6 Å from its images. Its size is fixed, and its second interface, whose atoms are held, is 16.5 Å away across the NiAl. The learned potential PET-MAD proposed forms at the interface from 29 starts. r²SCAN relaxed 4 of those forms, mostly the likeliest to be lowest. The perfect crystal, in a cell of 128 sites, was searched likewise. Throughout, the perfect crystal included, the guest replaces one Al atom. It may prefer another sort of site, which isn't compared here. The interface has more symmetry than the whole cell, so some of the forms that were relaxed may be near copies. Only the lowest of any that match is listed. A guest beside a vacancy wasn't tried, and a large one may lie lower there. Nor was it tried on the sites of the Ta or inside that, where it may lie lower. Relaxations ran to 0.015 eV/Å, looser than the program's default, on 6 k-points with a Gaussian smearing of 0.25 eV. Each energy is a single point on 34 k-points, at a smearing of 0.15 eV, with a search for lower electronic states, extrapolated to no smearing. In those the program solves a few k-points and interpolates to the rest, which isn't its default, and the search's trials take a coarser mesh. The other cells' meshes are about as dense. The other methods are such single points on r²SCAN's lowest structures, scaled to their own volume of NiAl: PBEsol (360 eV, lengths × 0.9993) and RPBE (360 eV, lengths × 1.0186). Neighbours are an element's atoms up to 1.25 times as far as its nearest. A segregation energy is a form's energy less that of the guest's lowest form in the perfect crystal, so a negative one means that the interface binds it. Whether the guest would dissolve or precipitate isn't tested.", "known_errors": "In our tests on 6 cases at interfaces, twice the area moved the lowest segregation energy by 0.04 eV on average (8% of the mean size, and at most 0.11 eV), and the change in the work of separation by 0.07 eV on average (8% of the mean size, and at most 0.18 eV). Harder searches on other potentials found a form over 0.05 eV lower, in the bulk or at the interface, in none of 20 random cases, and on the faces in 4 of 20. None of those tests had a compound wire or SiO2. ", "lab_check": "Too few measurements could be compared to pass or fail our segregation energies at interfaces. Against the only one, a loosely measured enthalpy at Al's interface with Al₂O₃, r²SCAN bound the guest too weakly, by 57% of the measured size.", "clean_interface": {"method": "r²SCAN", "surface_cells_of_wire_and_partner": [2, 3], "angle_between_their_shortest_lattice_vectors_deg": 0.0, "wire_strain_percent": 0, "partner_principal_strains_percent": [0.1, 0.1], "wire_thickness_A": 16.5, "partner_thickness_A": 9.3, "wire_atoms_in_a_full_layer": 12, "wire_atoms_added_at_the_interface": 12, "wires_outer_layers": [{"atoms": 12, "spacing_from_the_partners_first_layer_A": 2.31}], "pairs_across_the_interface": {"Al-Ta": {"shortest_A": 2.77, "within_3.49_A": {"pairs_per_nm2": 25.9, "mean_A": 2.9}}, "Ni-Ta": {"shortest_A": 2.67, "within_3.53_A": {"pairs_per_nm2": 25.9, "mean_A": 2.96}}}, "work_of_separation_J_m2": 3.84, "parted_face": "The faces keep the interface's own arrangement or number of atoms, so they aren't both perfect.", "work_of_adhesion_against_a_perfect_face_J_m2": 3.85, "work_of_parting_one_layer_within_the_wire_J_m2": 3.53, "found_by": "learned potentials' searches over translations and the number of the wire's formula units, with the lowest forms relaxed in r²SCAN. The orientation and termination were chosen, and the interface was kept sharp."}, "in_the_perfect_crystal": [{"form": "in place of Al", "r²SCAN": {"site_without_the_guest": {"neighbours": "8 Ni at a mean 2.48 Å and 6 Al at a mean 2.86 Å", "Voronoi_volume_A3": 11.7}, "guest_to_neighbours_A": {"Ni": [2.4, 2.4, 2.4, 2.4, 2.4, 2.4, 2.4, 2.4], "Al": [2.89, 2.89, 2.89, 2.89, 2.89, 2.89]}, "guest_Voronoi_volume_A3": 11.0, "largest_move_of_the_host_A": 0.08, "guest_Bader_charge_e": 0.16}}], "at_the_interface": [{"form": "in place of Al, 1.2 Å from the plane (the roomiest site)", "r²SCAN": {"site_without_the_guest": {"neighbours": "6 Ni at a mean 2.48 Å, 3 Ta at a mean 2.90 Å and 4 Al at a mean 2.85 Å", "Voronoi_volume_A3": 12.9}, "guest_to_neighbours_A": {"Ni": [2.35, 2.38, 2.39, 2.42, 2.42, 2.47], "Ta": [2.7, 2.82, 3.04], "Al": [2.88, 2.88, 2.88, 2.92]}, "guest_Voronoi_volume_A3": 12.2, "largest_move_of_the_host_A": 0.11, "guest_Bader_charge_e": -0.14, "segregation_energy_eV": -0.33}}, {"form": "in place of Al, 3.2 Å from the plane (the tightest site)", "r²SCAN": {"site_without_the_guest": {"neighbours": "8 Ni at a mean 2.48 Å and 6 Al at a mean 2.87 Å", "Voronoi_volume_A3": 11.7}, "guest_to_neighbours_A": {"Ni": [2.37, 2.38, 2.38, 2.39, 2.4, 2.4, 2.42, 2.42], "Al": [2.88, 2.88, 2.89, 2.9, 2.9, 2.91]}, "guest_Voronoi_volume_A3": 10.9, "largest_move_of_the_host_A": 0.09, "guest_Bader_charge_e": 0.2, "segregation_energy_eV": -0.04}}, {"form": "in place of Al, 3.2 Å from the plane", "r²SCAN": {"site_without_the_guest": {"neighbours": "8 Ni at a mean 2.49 Å and 6 Al at a mean 2.85 Å", "Voronoi_volume_A3": 11.9}, "guest_to_neighbours_A": {"Ni": [2.39, 2.39, 2.4, 2.4, 2.42, 2.42, 2.44, 2.44], "Al": [2.85, 2.86, 2.88, 2.88, 2.89, 2.9]}, "guest_Voronoi_volume_A3": 11.1, "largest_move_of_the_host_A": 0.1, "guest_Bader_charge_e": 0.12, "segregation_energy_eV": 0.02}}], "lowest_form": {"segregation_energy_eV": {"r²SCAN": -0.33, "PBEsol": -0.3, "RPBE": -0.3}, "agreement": "The methods agree on the sign. In r²SCAN, PBEsol and RPBE the interface binds the guest. They span 0.03 eV, or 9% of the largest."}, "cohesion": {"method": "The cell is parted between its two materials by 13 Å of vacuum, with a dipole correction, and relaxed. The change in the work of separation is the guest's energy on the faces less that in its lowest form at the interface (Rice and Wang's measure), so a positive one strengthens it and a negative one embrittles it. This is ideal brittle parting, with no plasticity, and it matters only as far as the guest gathers there. r²SCAN relaxed 3 of the potential's forms on the faces. The two materials stay joined at the cell's second interface.", "lab_check": "This sort missed its lab check, of the sign of a guest's effect on adhesion. With the guest in the lowest form that counted on either face, r²SCAN (in some cases r²SCAN+rVV10) had the right sign in 12 of 13 cases where it lowers a measured adhesion, and in 6 of 11 where it raises one (3 of 11 before we found values on oxides' faces unsound, and stopped counting them). With the guest kept on the wire's face those were 9 of 13 and 9 of 11. Most of the measurements are loose, and a bare face can be far more reactive than a real one.", "doubts": ["Some of these results are doubtful; see the notes after them."], "with_the_guest_on_the_face_of_the_wire": {"form": "in place of Al, in the outermost plane of the face of NiAl", "r²SCAN": {"site_without_the_guest": {"neighbours": "6 Ni at a mean 2.51 Å and 4 Al at a mean 2.89 Å"}, "guest_to_neighbours_A": {"Ni": [2.39, 2.39, 2.39, 2.39, 2.43, 2.43], "Al": [2.86, 2.86, 2.87, 2.87]}, "largest_move_of_the_host_A": 0.1, "guest_Bader_charge_e": 0.02, "change_in_work_function_eV": 0.02, "segregation_energy_eV": -0.28}, "change_in_work_of_separation_eV_per_guest": {"r²SCAN": 0.05, "PBEsol": 0.09, "RPBE": 0.02}, "at_this_coverage": {"r²SCAN": {"J_m2": 0.01, "percent_of_the_clean_work": 0.3}}, "agreement": "In PBEsol it raises the work of separation of the interface. In r²SCAN and RPBE the value is within 0.05 eV of zero. They span 0.07 eV, or 78% of the largest."}, "with_the_guest_on_the_face_of_the_other_material": {"form": "1.6 Å beyond the outermost plane of the face of Ta, with one Al site left empty on the other face", "r²SCAN": {"site_without_the_guest": {"neighbours": "6 Ni at a mean 2.51 Å and 4 Al at a mean 2.89 Å"}, "guest_to_neighbours_A": {"Ta": [2.46, 2.46, 2.76, 2.76]}, "largest_move_of_the_host_A": 0.2, "guest_Bader_charge_e": -0.84, "change_in_work_function_eV": -0.01, "segregation_energy_eV": 1.43}, "change_in_work_of_separation_eV_per_guest": {"r²SCAN": 1.76, "PBEsol": 2.01, "RPBE": 1.34}, "at_this_coverage": {"r²SCAN": {"J_m2": 0.41, "percent_of_the_clean_work": 10.6}}, "agreement": "The methods agree on the sign. In r²SCAN, PBEsol and RPBE it raises the work of this parting, which isn't the easiest. They span 0.67 eV, or 33% of the largest."}, "notes_on_the_results": {"doubts": ["The clean NiAl parts more easily within itself, so this isn't where the joint would break, and its own atoms may also gain by staying on the other face."]}}, "structure": {"about": "The lowest form at the interface, relaxed in r²SCAN, in Å, from the guest outwards. The interface is normal to z.", "cell": [[8.591, 0.0, 0.0], [2.864, 8.099, 0.0], [1.908, 0.719, 25.813]], "atoms": "Si 0.00 0.00 0.00; Ni -1.35 1.93 0.00; Ni -1.35 -0.06 -1.96; Ni 1.42 1.93 0.00; Ni 1.40 -0.06 -1.97; Ni -1.35 -2.01 0.03; Ni 1.42 -2.02 0.02; Ta 1.31 -0.59 2.29; Ta -1.53 -0.59 2.30; Al 0.04 2.01 -2.06; Al -2.88 0.01 -0.02; Al 2.88 0.01 -0.02; Al 0.04 -2.08 -2.04; Ta 0.03 2.04 2.25; Al 0.09 4.00 -0.02; Al -2.82 1.99 -2.04; Al -2.82 -2.05 -2.02; Al 0.03 -0.03 -4.05; Al 2.89 1.99 -2.04; Al 2.89 -2.05 -2.02; Ta -2.84 2.04 2.26; Ta 2.90 2.04 2.26; Ta -1.24 -3.42 2.33; Ta 1.63 -3.42 2.31; Ni -4.27 -0.05 -2.04; Ni -4.26 -2.05 0.03; Ni -1.39 2.00 -4.07; Ni -1.39 -4.06 -2.04; Ni -1.39 -2.05 -4.06; Ni 1.47 2.00 -4.07; Ni 4.34 2.00 0.00; Ni 1.47 -2.05 -4.06; Ni 1.48 -4.07 -2.03; Ta -0.88 0.70 4.65; Ta 4.19 -0.60 2.33; Al -2.77 3.98 -0.02; Al -2.82 -0.03 -4.04; Al 2.93 3.98 -0.02; Al 2.89 -0.03 -4.04; Ta 0.06 -2.02 4.61; Ta 1.98 0.70 4.65; Al 0.04 -4.08 -4.07; Ta -2.81 -2.02 4.62; Ta 2.92 -2.02 4.62; Ta 0.95 3.37 4.66; Ta -4.10 -3.43 2.33; Ta -3.75 0.70 4.66; Ta -1.92 3.37 4.66; Ni -4.25 -4.05 -2.04; Ni -4.26 -2.04 -4.05; Ni -1.39 -0.04 -6.08; Ni 1.47 -0.03 -6.08; Ni 4.34 1.98 -4.06; Al 0.04 1.99 -6.09; Al -2.82 -4.07 -4.07; Al 0.04 -2.06 -6.08; Ta 3.81 3.37 4.66; Al -2.83 1.99 -6.09; Al -2.83 -2.05 -6.08; Al 2.90 1.99 -6.09; Ta 1.04 -0.66 6.93; Al 2.90 -2.05 -6.08; Ta -1.82 -0.66 6.93; Ta 0.00 2.01 6.94; Ni -4.26 -0.03 -6.07; Ni -1.39 -4.08 -6.10; Ni 1.47 -4.08 -6.10; Ta -2.86 2.01 6.94; Ta 2.87 2.01 6.94; Ta -0.93 -3.36 6.98; Ta 1.93 -3.36 6.98; Ta 3.90 -0.66 6.93; Al -5.69 -4.08 -4.06; Al 0.04 -0.03 -8.11; Ni -1.39 1.99 -8.11; Ni -1.39 -2.06 -8.10; Ni -4.26 -4.07 -6.10; Ni 1.47 2.00 -8.11; Ni 1.47 -2.06 -8.11; Al -2.83 -0.03 -8.11; Al 2.90 -0.03 -8.11; Ta -3.80 -3.37 6.98; Al 0.04 -4.08 -8.12; Ni -4.26 -2.06 -8.10; Ni 4.33 2.00 -8.11; Ta -0.92 0.67 9.34; Ta 0.36 -1.96 9.28; Al -2.83 -4.08 -8.12; Ta 1.95 0.67 9.34; Ta -2.50 -1.96 9.28; Ta 0.66 3.31 9.28; Ta 3.22 -1.96 9.28; Ta -2.20 3.31 9.28; Ni -1.39 -0.03 -10.14; Ni 1.47 -0.03 -10.14; Al 0.04 1.99 -10.14; Al 0.04 -2.06 -10.14; Ta 3.53 3.31 9.28; Ta 4.81 0.67 9.34; Al -2.82 1.99 -10.14; Al -5.69 -4.08 -8.12; Al -2.83 -2.06 -10.14; Al 2.90 1.99 -10.14; Al 2.90 -2.06 -10.14; Ni -4.26 -0.03 -10.13; Ni -1.39 -4.08 -10.15; Ni 1.47 -4.08 -10.15; Ni 0.51 0.69 11.60; Ni -4.26 -4.08 -10.15; Al -0.96 -1.31 11.63; Ni -2.35 0.69 11.60; Al 1.91 -1.31 11.63; Al -0.88 2.68 11.63; Ni 0.52 -3.37 11.57; Al 1.99 2.68 11.63; Ni 3.38 0.69 11.60; Al 0.04 -0.03 -12.16; Ni -2.35 -3.37 11.57; Al -3.82 -1.31 11.63; Ni -1.38 2.01 -12.17; Ni 1.48 2.01 -12.17; Ni -1.40 -2.08 -12.17; Ni 1.46 -2.08 -12.17; Al -2.83 -0.03 -12.16; Al 2.90 -0.03 -12.16; Ni 3.38 -3.37 11.57; Al 0.04 -4.08 -12.19; Al 4.85 2.68 11.63; Ni -4.25 2.01 -12.17; Ni -4.27 -2.08 -12.17; Al -2.82 -4.08 -12.19; Al -5.69 -4.08 -12.19"}, "run_times": ["relaxations with the learned potential PET-MAD, which propose the guest's sites, 3 runs (128 to 132 atoms): 55 to 101 s each on 16 vCPUs (AMD EPYC, Intel Xeon).", "r²SCAN relaxation, 13 runs (128 to 132 atoms): 86 to 1,736 s each on 8 vCPUs (AMD EPYC, Intel Xeon).", "r²SCAN single point, with a search for lower electronic states, in the DFT code, 2 runs (128 to 132 atoms): 30 to 75 s each on one H200.", "r²SCAN single point, with a search for lower electronic states, in the DFT code, 6 runs (128 to 132 atoms): 253 to 2,038 s each on 16 vCPUs (AMD EPYC, Intel Xeon).", "PBEsol stresses of the perfect crystal, for its lattice, in the DFT code (2 atoms): 5 s on 16 vCPUs (AMD EPYC).", "PBEsol single point, with a search for lower electronic states, in the DFT code, 3 runs (128 to 132 atoms): 19 to 29 s each on one H100.", "PBEsol single point, with a search for lower electronic states, in the DFT code, 2 runs (128 to 132 atoms): 56 to 556 s each on 16 vCPUs (AMD EPYC, Intel Xeon).", "RPBE stresses of the perfect crystal, for its lattice, in the DFT code (2 atoms): 7 s on 16 vCPUs (AMD EPYC).", "RPBE single point, with a search for lower electronic states, in the DFT code, 3 runs (128 to 132 atoms): 22 to 28 s each on one H200.", "RPBE single point, with a search for lower electronic states, in the DFT code, 2 runs (128 to 132 atoms): 88 to 546 s each on 16 vCPUs (AMD EPYC, Intel Xeon).", "PBEsol single point, with a search for lower electronic states, in the DFT code, 2 runs (132 atoms): 21 to 26 s each on one H200.", "r²SCAN single point, with a search for lower electronic states, in the DFT code, 3 runs (132 atoms): 73 to 83 s each on one H100.", "RPBE single point, with a search for lower electronic states, in the DFT code, 2 runs (132 atoms): 32 s each on one H100."]}